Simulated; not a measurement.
{"material": "amorphous Ga₁₇Ge₁₄Se₅₇Te₁₂", "nominal_atomic_percent": {"Ga": 17.0, "Ge": 14.0, "Se": 57.0, "Te": 12.0}, "how_its_cells_were_made": "A learned potential (a NEP) cooled 6 melts of about 100 atoms (starting temperature 1200 K) at 0.7 K/ps, under 0.3 GPa, and another, PET-MAD, annealed them. VASP, in r²SCAN+rVV10 without spin, then relaxed each glass's atoms and volume at 0 K. The melts were cooled under a load, which was chosen to bring six trial glasses near their measured densities. So fast a quench leaves more disorder than a real glass has, and the composition may really crystallise or unmix.", "cell": "Number 1 of 6. One cell's values scatter about the glass's.", "atoms_in_the_cell": {"Ga": 16, "Ge": 14, "Se": 56, "Te": 12}, "structure": {"method": "A learned potential's quench, last relaxed in r²SCAN+rVV10 by our DFT code.", "cubic_cell_side_angstrom": 14.174, "positions_angstrom": {"Ga": [[10.87, 2.69, 8.22], [7.02, 10.2, 3.92], [10.34, 0.97, 11.0], [11.28, 5.74, 13.74], [5.21, 8.07, 1.72], [4.27, 8.98, 9.46], [8.39, 4.05, 5.16], [4.37, 13.19, 2.82], [9.16, 8.04, 5.72], [8.05, 1.03, 7.82], [9.01, 4.76, 10.96], [6.74, 1.36, 11.17], [8.54, 8.4, 10.63], [2.03, 0.91, 10.02], [9.64, 6.79, 2.77], [0.95, 11.92, 8.05]], "Ge": [[7.11, 9.91, 7.51], [13.64, 13.52, 10.79], [3.17, 11.98, 11.01], [14.05, 11.64, 3.97], [8.82, 0.55, 3.9], [0.71, 3.02, 4.29], [2.06, 14.07, 5.24], [5.43, 9.64, 12.91], [3.82, 2.97, 12.03], [1.98, 10.59, 0.94], [13.92, 4.06, 1.15], [14.11, 8.79, 6.53], [0.27, 7.19, 13.02], [5.37, 1.99, 4.83]], "Se": [[4.88, 1.38, 2.63], [2.45, 9.79, 10.83], [13.92, 1.26, 9.48], [3.5, 12.27, 4.82], [5.49, 4.75, 12.18], [0.98, 0.83, 3.35], [9.2, 9.14, 3.51], [11.61, 6.92, 1.6], [12.56, 8.42, 8.32], [10.34, 0.29, 8.55], [8.57, 0.73, 12.49], [9.18, 2.8, 3.27], [6.53, 12.02, 2.24], [13.39, 11.49, 9.66], [2.77, 12.79, 0.98], [3.35, 2.87, 9.73], [12.24, 3.55, 13.79], [0.43, 6.49, 6.1], [12.26, 3.93, 6.8], [7.0, 8.87, 0.33], [8.87, 10.32, 9.14], [1.87, 10.0, 6.93], [9.48, 8.92, 12.75], [12.91, 3.81, 3.28], [8.15, 13.69, 1.83], [7.93, 11.35, 5.86], [4.9, 9.17, 3.8], [7.06, 0.32, 5.56], [12.02, 14.03, 12.39], [5.26, 11.94, 12.22], [6.78, 3.79, 10.38], [0.95, 9.57, 2.73], [10.08, 5.89, 5.08], [10.72, 13.74, 4.85], [3.03, 13.11, 8.86], [1.4, 2.37, 0.69], [7.06, 7.7, 6.77], [0.81, 6.26, 0.99], [5.97, 4.24, 5.21], [5.07, 10.77, 8.13], [4.95, 1.09, 12.79], [2.43, 4.46, 3.39], [2.09, 6.63, 11.63], [7.36, 6.19, 2.62], [10.97, 3.31, 10.6], [12.41, 6.95, 11.93], [0.1, 13.47, 6.45], [1.57, 3.18, 12.65], [8.91, 5.74, 13.16], [3.47, 8.86, 0.01], [1.63, 13.63, 12.06], [8.61, 3.38, 7.53], [12.59, 9.64, 4.86], [9.35, 6.54, 9.44], [6.01, 8.19, 11.06], [6.32, 0.2, 9.13]], "Te": [[10.56, 11.27, 12.48], [6.81, 4.48, 0.82], [10.76, 9.87, 6.99], [4.32, 5.58, 0.91], [0.55, 3.19, 6.87], [0.22, 10.02, 13.15], [3.42, 1.71, 6.53], [12.08, 10.65, 0.53], [3.65, 6.63, 8.49], [2.86, 6.03, 5.39], [11.8, 12.79, 2.58], [1.0, 6.44, 9.25]]}}, "density": {"method": "The volume that VASP's r²SCAN+rVV10 gave after the learned potential's quench.", "known_error": "It was about 4% under the measured density in 32 chalcogenide glasses and films.", "g_per_cm3": 4.71}, "thermal_conductivity": {"method": "Calculated by the harmonic theory of Allen and Feldman, in r²SCAN+rVV10 without spin, by our plane-wave PAW DFT code. That relaxed the cell's atoms again at its volume, to 0.003 eV/Å, and found its force constants by perturbation theory, at 420 eV and Γ. They were interpolated to 4×4×4 wavevectors. The long-ranged forces of the Born charges are left out in this cell, where the filled and empty levels at that k-point, which may be a defect's, lie within 0.5 eV, and the levels there are smeared by 0.05 eV. A mode's diffusivity sums its couplings to the others by the heat flux, and we gave that sum's delta function a Gaussian's standard deviation of 0.4 meV, which is four spacings of the lower half of the modes. The modes have Bose–Einstein statistics, and the structure is frozen at every temperature. Anharmonicity, the long free paths of sound waves, any electrons' heat and a film's interfaces are left out.", "known_error": "It usually reads low, and it failed its check on changes. For about 35 chalcogenide glasses and films at room temperature, it gave a median of about 0.75 of the measured value, and 0.6 to 1.15 for eight in ten. Most bulk selenides read about 0.7, as did Ge₂Sb₂Te₅, the best-measured film, while one laboratory's films and two Te-rich glasses mostly read high. It followed the changes among bulk Ge–Ga–Se glasses, but among like tellurides it did worse than assuming none. Other temperatures are unchecked, and many such glasses soften or crystallise below 600 K.", "at_300_k_w_per_m_k": 0.168, "along_x_y_and_z_at_300_k_w_per_m_k": [0.175, 0.158, 0.172], "by_temperature_w_per_m_k": {"100 K": 0.151, "150 K": 0.161, "200 K": 0.165, "250 K": 0.167, "300 K": 0.168, "400 K": 0.169, "500 K": 0.17, "600 K": 0.17}}, "run_times": ["r²SCAN+rVV10 relaxation, perturbation theory and Allen–Feldman sums in our DFT code (98 atoms): 2,432 s on 16 vCPUs (AMD EPYC)."]}